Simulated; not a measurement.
{"stack_from_the_bottom_up": "Mo(110) | 4 atomic planes of ZrN(001) | Mo(110)", "subject": "The electrical resistance and the adhesion of a thin crystalline layer between two conductors, as at the floor of a via in a chip's wiring.", "series": ["Conductors on both sides of 4 atomic planes of ZrN(001) (what changes is the conductor, and with it the match of the lattices)", "Liners between two crystals of Mo(110) (what changes is the liner, which is one sheet, a film of about 1 nm, or a few such films)"], "method": {"structure": "Plane-wave PAW r²SCAN in our DFT code, at 0 K, with a smooth cutoff centred on 510 eV and no spin–orbit coupling. The slab has 92 atoms and 42 Å², with vacuum beyond it and a dipole correction. Its crystals share one plane lattice, at which each bulk was relaxed along the normal. Each lead's outer planes keep that bulk's spacing, and the upper ones move as one block. The rest was relaxed with 18 k-points in the plane and 0.2 eV of Gaussian smearing, without spin.", "search": "The learned potentials PET-MAD-XS and PET-MAD proposed forms, in 360 relaxations and short anneals. Those varied each crystal's translation and twin, and the number of each lead's atoms at its face (by whole formula units), which come from or go to its bulk. 2 of 2 independent searches ended within 0.01 J/m² of PET-MAD's lowest. r²SCAN relaxed 6 forms, and the lowest that kept both leads' crystals whole is given. The faces, their terminations and orientation, and the repeat were chosen, and not searched. The interfaces were kept sharp, so mixing and reaction weren't tried.", "resistance": "Landauer transmission at zero bias between two semi-infinite perfect crystals, from plane-wave PAW DFT in our DFT code, in r²SCAN, PBEsol and LAK (the meta-GGA of Lebeda, Aschebrock and Kümmel), all on one structure. The junction's potential comes from a slab of 152 atoms, with about 15 Å or more of each crystal, k-points that span 38 Å or more, a Gaussian smearing of 0.1 eV and no search for lower electronic states. Each crystal's potential comes from a bulk run of its own. The plane waves fade out smoothly around 510 eV in r²SCAN, 480 eV in PBEsol and 570 eV in LAK. The conductance per area, G, is averaged over the electrons' energies at 300 K, with the atoms at rest, and is summed over 112 inequivalent k-points in r²SCAN, on a fixed mesh of 22×10. With G₁ and G₂ the perfect crystals' ballistic conductances, the specific resistance is 1/G − (1/G₁ + 1/G₂)/2, a formula that takes the arriving electrons' directions to be randomised. 1 fΩ m² is 10⁻¹⁵ Ω m².", "adhesion": "The work of adhesion parts two materials. A bare lead is left with a perfect, pure face, for which any atoms come from or go to its bulk, and a film stays on its other side. The stack has the same layers from both ends, so only its upper side was parted. Each half keeps the stack's plane lattice, and was shaken and relaxed by r²SCAN, with no search for reconstructions. The energies are single points with 44 k-points and 0.15 eV of smearing, extrapolated to none, each with a search for lower electronic states, which tries other magnetic orders in r²SCAN only. PBEsol and RPBE use r²SCAN's structures, scaled evenly to their own mean volume of the two leads."}, "checks_and_errors": {"resistance": "This method missed its lab check. On sharp joins of 27 pairs of elemental metals, the main method differed from the resistances measured in cold, mostly sputtered multilayers by a factor of 1.8 on average, with 16 too high, and several off by over threefold. A magnet counted by a quarter of the sum of its two spins' resistances. Without the 4 pairs that mix most in those samples the mean factor was 1.6. Where two pairs' measurements differ by over 75%, it ordered them rightly 83% of the time. Through a layer of h-BN it was many orders of magnitude under the one measurement, whose transferred sheet may not have been in clean contact. We found no usable measurement for a conducting liner, a residue or a compound's join. As a second code, SIESTA with TBtrans repeated 88 of our smaller junctions in PBEsol, on the same structures and by the same formula. Of those, 53 had a liner or residue, and 81 were drawn at random. It gave no result on 2 more. It hadn't finished 2 more. Our DFT code's whole resistance differed from SIESTA's by a median 1.9%, and by at most 17%.", "adhesion": "Works of adhesion missed our lab check, on 12 similar pairs, nearly all with Cu. Clean cells at 0 K differed from the measurements, most of which were made hot, by 99% of their size on average (10 too high).", "our_tests_of_these_stacks": "In 12 stacks, longer leads with refined k-points moved the resistance by under 4%, but by 9% through graphene. In eight, denser k-points moved the work by under 1%. Relaxing 4 Å more of each lead moved the work by up to 3%, and the resistance by up to 4% in six joins and by 5, 9 and 21% through three crystalline films. In 11 such stacks drawn at random, a search of twice the effort from another seed found a form over 0.01 J/m² lower once, by 0.08 J/m². The match matters more: Mo(001) | TiN(001) | Mo(001) had about three times the resistance and twice the adhesion with Mo[100] along TiN[110], atom for atom, as with their cube axes aligned, at 8:9 cells.", "limits": "The film has no vacancies or grain boundaries, and its atoms are at rest, so it lacks a real film's own resistivity, and its resistance needn't rise with its thickness. A real liner is often amorphous, off its formula or oxidised. A small repeat has no widely spaced misfit dislocations, and fixes the crystals' orientation and strain."}, "layers_in_r²SCAN": {"lower Mo": {"crystal": "bcc", "surface_cells": 6, "principal_strains_in_the_plane_percent": [1.0, -1.0], "strain_along_the_normal_percent": -0.1}, "ZrN": {"crystal": "rock salt", "surface_cells": 4, "principal_strains_in_the_plane_percent": [2.0, -1.9], "height_from_its_lowest_atom_to_its_highest_A": 7.43, "mean_and_largest_distance_of_an_atom_from_its_crystal's_site_A": [0.05, 0.28], "least_angle_between_its_closest_rows_of_metal_atoms_and_those_of_the_crystal_below_deg": 11}, "upper Mo": {"crystal": "bcc", "surface_cells": 6, "principal_strains_in_the_plane_percent": [1.0, -1.0], "strain_along_the_normal_percent": -0.1, "least_angle_between_its_closest_rows_of_metal_atoms_and_those_of_the_crystal_below_deg": 11}, "atoms_added_to_the_lower_and_the_upper_lead's_perfect_face": [0, 0]}, "resistance": {"by_method": {"r²SCAN": {"specific_resistance_fOhm_m2": 2.26, "conductance_per_fOhm_m2": 0.3206, "perfect_crystal's_ballistic_conductance_per_fOhm_m2": 1.17, "percent_of_channels_reflected": 72.6, "change_in_the_resistance_on_every_other_k_point_percent": -2.0}, "PBEsol": {"specific_resistance_fOhm_m2": 2.07, "conductance_per_fOhm_m2": 0.3459, "perfect_crystal's_ballistic_conductance_per_fOhm_m2": 1.21, "percent_of_channels_reflected": 71.5, "change_in_the_resistance_on_every_other_k_point_percent": -1.3}, "LAK": {"specific_resistance_fOhm_m2": 2.41, "conductance_per_fOhm_m2": 0.3029, "perfect_crystal's_ballistic_conductance_per_fOhm_m2": 1.12, "percent_of_channels_reflected": 72.9, "change_in_the_resistance_on_every_other_k_point_percent": -0.9}}, "range_across_methods_as_percent_of_their_mean": 15.1, "what_it_adds_to_a_via_of_10_by_10_nm_in_r²SCAN_ohm": 22.6}, "adhesion": {"ZrN | upper Mo": {"work_of_adhesion_J_m2": {"r²SCAN": 2.39, "PBEsol": 2.52, "RPBE": 1.81}, "work_functions_of_the_parted_faces_in_r²SCAN_eV": {"lower half": 2.17, "upper half": 4.52}}}, "other_low_forms": [{"r²SCAN_energy_over_the_given_form_J_m2": 0.014, "atoms_added_to_the_lower_and_the_upper_lead's_perfect_face": [-1, 0], "r²SCAN_specific_resistance_fOhm_m2": 2.97}], "with_copper_for_comparison": {"Cu(111) | 4 atomic planes of ZrN(001) | Cu(111)": {"specific_resistance_fOhm_m2": {"r²SCAN": 3.29, "PBEsol": 2.93, "LAK": 3.41}, "least_work_of_adhesion_J_m2": {"r²SCAN": 1.67, "PBEsol": 1.65, "RPBE": 1.0}}}, "bonds_and_charges_in_r²SCAN": {"lower Mo | ZrN": {"spacing_of_the_two_first_layers_A": 2.5, "their_ranges_of_heights_A": [0.75, 0.4], "pairs_of_the_two_materials": {"Mo-N": {"shortest_A": 2.22, "within_2.59_A": {"per_nm2": 7.1, "mean_A": 2.33}}, "Mo-Zr": {"shortest_A": 2.66, "within_3.48_A": {"per_nm2": 30.9, "mean_A": 3.05}}}, "atoms_at_the_interface": {"lower Mo": {"Mo": {"atoms": 6, "mean_bader_charge_e": -0.1}}, "ZrN": {"Zr": {"atoms": 4, "mean_bader_charge_e": 1.88}, "N": {"atoms": 4, "mean_bader_charge_e": -1.85}}}}, "ZrN | upper Mo": {"spacing_of_the_two_first_layers_A": 2.5, "their_ranges_of_heights_A": [0.4, 0.75], "pairs_of_the_two_materials": {"N-Mo": {"shortest_A": 2.22, "within_2.59_A": {"per_nm2": 7.1, "mean_A": 2.33}}, "Zr-Mo": {"shortest_A": 2.66, "within_3.48_A": {"per_nm2": 30.9, "mean_A": 3.05}}}, "atoms_at_the_interface": {"ZrN": {"Zr": {"atoms": 4, "mean_bader_charge_e": 1.88}, "N": {"atoms": 4, "mean_bader_charge_e": -1.85}}, "upper Mo": {"Mo": {"atoms": 6, "mean_bader_charge_e": -0.1}}}}, "the leads' deeper relaxed planes": {"lower Mo": {"Mo": {"atoms": 12, "mean_bader_charge_e": 0.01}}, "upper Mo": {"Mo": {"atoms": 12, "mean_bader_charge_e": 0.01}}}, "net_bader_charge_e_per_nm2": {"lower Mo": -1.2, "ZrN": 2.3, "upper Mo": -1.2}}, "structure": {"about": "The relaxed slab. Its first 12 atoms and its next 12 are perfect crystal, which the lower and the upper lead continue.", "cell_A": [[4.4992, 0.0, 0.0], [0.0, 9.3588, 0.0], [0.0, 0.0, 43.0]], "atoms_A": [["Mo", 0.0, 3.12, 8.725], ["Mo", 2.25, 1.56, 8.725], ["Mo", 0.0, 0.0, 8.725], ["Mo", 2.25, 7.799, 8.725], ["Mo", 0.0, 6.239, 8.725], ["Mo", 2.25, 4.679, 8.725], ["Mo", 0.0, 1.56, 6.5], ["Mo", 2.25, 0.0, 6.5], ["Mo", 0.0, 7.799, 6.5], ["Mo", 2.25, 6.239, 6.5], ["Mo", 0.0, 4.679, 6.5], ["Mo", 2.25, 3.12, 6.5], ["Mo", 0.0, 7.799, 34.036], ["Mo", 2.25, 0.0, 34.036], ["Mo", 0.0, 1.56, 34.036], ["Mo", 2.25, 3.12, 34.036], ["Mo", 0.0, 4.679, 34.036], ["Mo", 2.25, 6.239, 34.036], ["Mo", 0.0, 6.239, 36.261], ["Mo", 2.25, 7.799, 36.261], ["Mo", 0.0, 0.0, 36.261], ["Mo", 2.25, 1.56, 36.261], ["Mo", 0.0, 3.12, 36.261], ["Mo", 2.25, 4.679, 36.261], ["Mo", -0.001, 7.985, 15.63], ["Mo", 2.25, 6.24, 15.747], ["Mo", 0.001, 4.493, 15.631], ["Mo", 2.25, 3.016, 15.251], ["Mo", 0.0, 1.56, 15.001], ["Mo", 2.249, 0.104, 15.251], ["Mo", 0.0, 6.239, 13.388], ["Mo", 2.249, 4.696, 13.286], ["Mo", -0.001, 3.178, 13.092], ["Mo", 2.249, 1.56, 13.035], ["Mo", 0.001, 9.301, 13.092], ["Mo", 2.25, 7.782, 13.286], ["Mo", 0.0, 4.706, 10.985], ["Mo", 2.25, 3.141, 10.93], ["Mo", 0.0, 1.56, 10.907], ["Mo", 2.25, 9.338, 10.93], ["Mo", 0.0, 7.772, 10.985], ["Mo", 2.25, 6.239, 11.007], ["Zr", 2.249, 8.544, 17.895], ["Zr", 0.0, 1.56, 17.665], ["Zr", 2.249, 3.935, 17.895], ["Zr", 0.0, 6.24, 17.944], ["N", 2.249, 1.561, 18.065], ["N", 0.0, 3.943, 17.955], ["N", 2.249, 6.24, 17.967], ["N", 0.0, 8.537, 17.955], ["Zr", 2.249, 1.56, 20.176], ["Zr", 0.0, 3.87, 20.209], ["Zr", 2.249, 6.24, 20.219], ["Zr", 0.0, 8.61, 20.209], ["N", 2.25, 3.891, 20.225], ["N", 0.0, 6.24, 20.245], ["N", 2.249, 8.589, 20.225], ["N", 0.0, 1.56, 20.19], ["Zr", 2.249, 3.87, 22.555], ["Zr", 0.0, 6.24, 22.544], ["Zr", 2.25, 8.61, 22.554], ["Zr", 0.0, 1.56, 22.587], ["N", 2.249, 6.24, 22.518], ["N", 0.0, 8.589, 22.539], ["N", 2.249, 1.56, 22.574], ["N", 0.0, 3.891, 22.539], ["Zr", 2.25, 6.24, 24.82], ["Zr", 0.0, 8.544, 24.869], ["Zr", 2.25, 1.56, 25.099], ["Zr", 0.0, 3.935, 24.869], ["N", 2.25, 8.537, 24.809], ["N", 0.0, 1.561, 24.698], ["N", 2.25, 3.943, 24.809], ["N", 0.0, 6.24, 24.796], ["Mo", 0.001, 3.017, 27.513], ["Mo", 2.251, 4.493, 27.132], ["Mo", 0.0, 6.24, 27.016], ["Mo", 2.248, 7.986, 27.133], ["Mo", -0.001, 0.104, 27.513], ["Mo", 2.25, 1.56, 27.763], ["Mo", 0.0, 1.56, 29.728], ["Mo", 2.249, 3.178, 29.671], ["Mo", 0.0, 4.696, 29.477], ["Mo", 2.25, 6.239, 29.375], ["Mo", 0.0, 7.782, 29.477], ["Mo", 2.25, 9.301, 29.671], ["Mo", 0.0, 9.338, 31.832], ["Mo", 2.25, 1.56, 31.855], ["Mo", 0.0, 3.141, 31.832], ["Mo", 2.25, 4.706, 31.778], ["Mo", 0.0, 6.239, 31.756], ["Mo", 2.249, 7.772, 31.778]]}, "run_times": ["r²SCAN relaxation of a bulk crystal, in our DFT code (1 atoms): 5 s on 8 vCPUs (AMD EPYC).", "r²SCAN relaxation of a bulk crystal, in our DFT code (2 atoms): 6 s on 16 vCPUs (AMD EPYC).", "r²SCAN relaxation of the bulk crystals on their common plane lattice, in our DFT code (2 atoms): 33 s on 16 vCPUs (AMD EPYC).", "search for the stack's forms with the learned potentials PET-MAD-XS and PET-MAD, 2 runs (92 atoms): 431 to 457 s each on 16 vCPUs (AMD EPYC).", "r²SCAN relaxation of the stack, in our DFT code, 6 runs (90 to 92 atoms): 480 to 1,577 s each on 16 vCPUs (AMD EPYC, Intel Xeon).", "r²SCAN single point of a strained bulk crystal, in our DFT code (1 atoms): 53 s on 16 vCPUs (Intel Xeon).", "r²SCAN single point, in our DFT code, in which at least one calculation stopped for want of memory, 2 runs: 512 to 951 s each on 16 vCPUs (AMD EPYC, Intel Xeon).", "r²SCAN single point, in our DFT code, 2 runs (91 to 92 atoms): 65 to 68 s each on one H100.", "r²SCAN relaxation of one of the parted halves, in our DFT code, 2 runs (30 to 62 atoms): 72 to 244 s each on 16 vCPUs (AMD EPYC, Intel Xeon 6975P-C).", "r²SCAN single point, in our DFT code, 2 runs (30 to 62 atoms): 292 to 2,307 s each on 16 vCPUs (AMD EPYC, Intel Xeon).", "PBEsol relaxation of a bulk crystal, in our DFT code (1 atoms): 5 s on 8 vCPUs (AMD EPYC).", "PBEsol single point, in our DFT code, 2 runs (30 to 62 atoms): 216 to 1,634 s each on 16 vCPUs (AMD EPYC, Intel Xeon).", "RPBE relaxation of a bulk crystal, in our DFT code (1 atoms): 5 s on 8 vCPUs (AMD EPYC).", "RPBE single point, in our DFT code, 2 runs (30 to 62 atoms): 186 to 1,220 s each on 16 vCPUs (AMD EPYC, Intel Xeon).", "PBEsol single point, in our DFT code, in which at least one calculation stopped for want of memory: 233 s on 16 vCPUs (AMD EPYC).", "PBEsol single point, in our DFT code (92 atoms): 39 s on one H100.", "RPBE single point, in our DFT code, in which at least one calculation stopped for want of memory: 292 s on 16 vCPUs (AMD EPYC).", "RPBE single point, in our DFT code (92 atoms): 38 s on one H100.", "r²SCAN transmission in our DFT code, 2 runs (151 to 152 atoms): 76 to 81 s each on one H100.", "PBEsol transmission in our DFT code (152 atoms): 63 s on one H100.", "LAK transmission in our DFT code (152 atoms): 81 s on one H100."]}